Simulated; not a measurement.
{"formula": "ZnGa2O4", "space_group": "Fd-3m", "property": "the electronic and static permittivities, Born charges and optical vibrations at Γ", "method": {"name": "the dielectric response, starting from the crystal as relaxed in r²SCAN+D4", "program": "our DFT code", "run_in": "r²SCAN+D4", "as_run": ["Our DFT code calculated the response to a field by perturbation theory in r²SCAN, and the vibrations at Γ from displacements in r²SCAN+D4, for the relaxed crystal."], "by_quantity": ["birefringence: r²SCAN, of the electrons alone, at long wavelengths; in size", "electronic permittivity: r²SCAN", "refractive index: r²SCAN, of the electrons alone, at long wavelengths"], "in_general": "Perturbation theory gives the electronic permittivity and, except in most magnets, the Born charges. Where it can't take the ground state's functional, another stands in. Harmonic vibrations give the ions' part. Against measurements, r²SCAN's electronic permittivity was typically 5% off (HSE06's 2%), at worst 31% high or 66% low, and the top frequency 3%. Across 120 crystals, r²SCAN's static permittivity was typically 4% off below 20, and 21% above. Our DFT code gives the electrons' response and force constants. A repeat uses VASP. Our own scripts take slopes where runs give only forces or Berry phases, impose symmetry and sum rules, find the modes, and apply Gonze and Lee's formulas."}, "notes": ["Our DFT code calculated the response to a field by perturbation theory in r²SCAN, and the vibrations at Γ from displacements in r²SCAN+D4, for the relaxed crystal."], "structure": {"origin_choice": 2, "cell": {"a": 8.304}, "sites": [["Zn", "8a", 0.125, 0.125, 0.125], ["Ga", "16d", 0.5, 0.5, 0.5], ["O", "32e", 0.2615, 0.2615, 0.2615]], "relaxed_in": "r²SCAN+D4", "starting_structure": "a calculated one from the Materials Project"}, "values": {"electronic_permittivity": "3.83 (in r²SCAN)", "static_permittivity": 10.4, "refractive_index": "1.957 (in r²SCAN)", "birefringence": "0 (in r²SCAN)", "lowest_optical_vibration_at_Γ_in_cm⁻¹": 134, "highest_vibration_at_Γ_without_the_longitudinal_shift_in_cm⁻¹": 717, "highest_vibration_at_Γ_with_the_longitudinal_shift_in_cm⁻¹": 717}, "notes_on_the_results": {"notes": ["Electronic permittivity ε∞, with the ions held: 3.83. Well below the gap and above the vibrations, the mean gives a refractive index of 1.957.", "Born charges in e, as means over directions: Zn +2.23, Ga +3.09 (principal values +2.81, +2.81 and +3.64), O −2.10 (principal values −2.34, −1.98 and −1.98).", "Static permittivity, with the ions free and the cell held: 10.4. Of the 6.52 that the ions add to the mean, 4.63 comes from the vibration at 398 cm⁻¹ (kinetic energy 67% O and 33% Ga) and 1.20 from that at 334 cm⁻¹ (71% Ga and 19% Zn). The lowest vibration that adds 0.1 or more is at 175 cm⁻¹ (54% Zn and 37% Ga), and adds 0.30. The polar vibrations' mean frequency, weighted by what each adds and taken over inverse squares, is 358 cm⁻¹.", "Optical vibrations at Γ, without the longitudinal shift, in cm⁻¹: 134 (×3), 175* (×3), 185 (×3), 221 (×2), 333 (×3), 334* (×3), 370 (×2), 398* (×3), 408, 425 (×3), 470 (×3), 557 (×2), 566* (×3), 611 (×3), 703, 717. Those marked * are infrared-active. The lowest one's kinetic energy is 93% Ga, and the highest one's 100% O. With the field that a long polar wave brings, the polar vibrations reach 676 cm⁻¹ at most, so the highest frequency is still the 717 of one that isn't polar."]}, "run_times": {"this_calculation": ["Our DFT code, r²SCAN+D4 finite-difference Γ-point phonons with their ground state (14 atoms, 4×4×4 k-mesh): 26 s on 16 vCPUs (AMD EPYC).", "Our DFT code, r²SCAN DFPT permittivity and Born charges with their ground state (14 atoms, 4×4×4 k-mesh, 6×6×6 k-mesh for the field's response in a reduced basis): 1.9 min on 4 vCPUs (Intel Xeon).", "Together these used 15 vCPU-minutes."]}}